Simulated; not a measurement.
{"formula": "Mg2Pt2In", "space_group": "P4/mbm", "property": "plasma frequency and Fermi velocity", "method": {"name": "r²SCAN", "program": "The DFT code and BoltzTraP2 26.3.1", "known_error": "In our tests on 28 metals, its plasma frequencies missed the measured ones by 13% in the median and were mostly too high, most of all in the magnets Fe and FeSn, at 1.7 and 2.6 times the measured."}, "notes": ["BoltzTraP2 interpolated the bands from 308 irreducible k-points. The sums over the Fermi surface are at 300 K, without spin–orbit coupling. The plasma frequency is Drude's, unscreened. All electrons are taken to have one mean free path λ, which isn't calculated. Correlations that make electrons heavier are left out."], "values": {"plasma_frequency_eV": 5.65, "rms_fermi_velocity_1e5_m_per_s": 9.59, "resistivity_times_mean_free_path_1e-16_ohm_m2": 15.9, "lowest_plasma_frequency_eV": 4.41, "highest_plasma_frequency_eV": 6.18, "resistivity_times_mean_free_path_along_best_axis_1e-16_ohm_m2": 14.1, "resistivity_times_mean_free_path_along_worst_axis_1e-16_ohm_m2": 21.3}, "structure": {"cell": {"a": 7.635, "c": 3.009}, "sites": [["Mg", "4g", 0.1435, 0.6435, 0], ["Pt", "4h", 0.3481, 0.8481, 0.5], ["In", "2b", 0, 0, 0.5]], "relaxed_in": "r²SCAN", "starting_structure": "a calculated one from the Open Quantum Materials Database"}, "ground_state": {"method": "r²SCAN", "program": "dft", "energy_above_hull_meV_per_atom": 73, "magnetic_order": "none"}, "notes_on_the_results": {"notes": ["The plasma frequency is 6.18 eV in the ab plane and 4.41 along c, with a root mean square of 5.65. On their own k-mesh, these sums have 0.23 states per eV and atom at the Fermi level.", "The resistivity times λ is 14.1 × 10⁻¹⁶ Ω m² in the ab plane and 21.3 along c, with a harmonic mean of 15.9."]}, "run_times": {"this_property": ["r²SCAN single point with band energies (10 atoms, 252 k-points, bands at 54 k-points): 21 s on 4 vCPUs (Intel Xeon).", "r²SCAN single point with band energies, 4 runs (10 atoms, 252 k-points): from 7 s to 24 s (both of those: bands at 320 k-points) on 16 vCPUs, summing to 60 s.", "BoltzTraP2, band interpolation and Boltzmann transport, 3 runs (10 atoms, 8 bands): from 15 s (54 irreducible k-points) to 15 s (308 irreducible k-points) on 4 vCPUs (Intel Xeon), summing to 45 s.", "Together these used 20 vCPU-minutes."]}}